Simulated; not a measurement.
{"formula": "BN", "space_group": "Fmm2", "property": "pair of antisites", "of": {"defect": "B and N on each other's sites", "charge": 0}, "method": {"name": "r²SCAN+rVV10 supercell, relaxed in a fixed cell", "program": "dft", "known_error": "It wasn't checked against measurement; in seven tests a larger cell changed it by up to 0.34 eV, and may change it by more where the two atoms aren't neighbours or leave their sites."}, "notes": ["Only the neutral defect was calculated, though in a crystal with a gap a charged one may cost less.", "The remaining notes are on the crystal's structure and ground state.", "The gap in r²SCAN+rVV10 is typically 20 to 30% too narrow, by our tests."], "structure": {"cell": {"a": 2.502, "b": 6.587, "c": 4.327}, "sites": [["B", "4a", 0, 0, 0], ["N", "4a", 0, 0, 0.3335]], "relaxed_in": "r²SCAN+rVV10", "starting_structure": "a calculated one from the Materials Project"}, "values": {"energy_to_exchange_two_nearby_atoms_eV": null}, "ground_state": {"method": "r²SCAN+rVV10", "program": "dft", "energy_above_hull_meV_per_atom": 0, "magnetic_order": "none"}, "notes_on_the_results": {"notes": ["Its energy isn't settled. The crystal itself has a lower form, into which the defect lets it relax. With both atoms back on their own sites, the supercell of 96 atoms relaxes to 2 meV per atom under the crystal, or 0.22 eV in all. There B has moved furthest, by 0.34 Å, and to within 0.1 Å the space group is P-6m2. In a supercell of 96 atoms that repeats every 10.0 Å, the calculation gave 8.08 eV for the exchange of B–N (1.44 Å). The swap is set against the supercell relaxed without it, which lies 0.22 eV under the undistorted crystal. A lone swap's energy in this crystal may be very different, so nothing here counts as a value. A learned potential (PET-OMat) gave DFT its first guess."]}, "run_times": {"this_property": ["The learned potential PET-OMat, relaxations of a supercell with an antisite pair (96 atoms, 1 defect position): 85 s on 16 vCPUs (AMD EPYC).", "r²SCAN+rVV10 relaxation in a fixed cell, 2 runs (96 atoms, 2×2×2 k-mesh): 18 s (5 steps) and 22 s (8 steps) on 16 vCPUs (AMD EPYC).", "r²SCAN+rVV10 single point, 4 runs (96 atoms): from 17 s to 25 s (both of those: 2×2×2 k-mesh, spin-polarised) on 16 vCPUs (AMD EPYC), summing to 82 s.", "r²SCAN+rVV10 single point, 2 runs (2 atoms): 4 s (384 k-points) and 5 s (768 k-points) on 4 vCPUs (AMD EPYC).", "Together these used 56 vCPU-minutes.", "Its runs, timed or not, include those on the perfect crystal."]}}